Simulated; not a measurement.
{"formula": "Bi2MgS4", "space_group": "C2/m", "property": "electric field gradients and quadrupole couplings", "method": {"name": "r²SCAN", "program": "dft", "known_error": "In our tests on 74 crystals, 83 quadrupole couplings of various elements lay typically 10% from the measured ones, and within 25% four times in five, though small ones can be far off."}, "notes": ["The gradients are for atoms at rest. Vzz is the tensor's principal value of largest size. A coupling is the size of eQVzz/h, for the isotope's tabulated quadrupole moment Q (Stone, IAEA, INDC(NDS)-0833, 2021, and for Bi arXiv:2503.19488). A site's number counts its element's sites in the structure's order. The gradients are calculated with harder PAW data than usual, which can change the gradients at elements other than Bi by about a tenth.", "Spin–orbit coupling is left out, which can move the gradients at and beside Bi. In our tests it moved some heavy elements' by next to nothing, and Bi's in Bi₂Se₃ by over half.", "The remaining notes are on the crystal's structure and ground state.", "Without spin–orbit coupling, the gap in r²SCAN of a compound of Pb, Bi or Po can be far wider than the real one, as it is in PbTe and Bi₂Te₃.", "With spin–orbit coupling a gap in r²SCAN is usually too narrow, so it needn't be nearer the real one than the gap without."], "structure": {"cell": {"a": 12.774, "b": 3.919, "c": 15.033, "beta": 114.83}, "sites": [["Bi", "4i", 0.222, 0, 0.37], ["Bi", "4i", 0.3532, 0, 0.1367], ["Mg", "2a", 0, 0, 0], ["Mg", "2c", 0, 0, 0.5], ["S", "4i", 0.0099, 0, 0.1717], ["S", "4i", 0.1659, 0, 0.6766], ["S", "4i", 0.3441, 0, 0.9605], ["S", "4i", 0.3936, 0, 0.5476]], "relaxed_in": "r²SCAN", "starting_structure": "a calculated one from the Open Quantum Materials Database"}, "values": {"sites": {"Bi1": {"Vzz_1e21_V_per_m2": -11.0, "asymmetry": 0.61, "Vzz_axis": "at 34° to its shortest bond (to S)", "isotope": "209Bi", "quadrupole_coupling_size_MHz": 112, "highest_NQR_line_MHz": 18.1}, "Bi2": {"Vzz_1e21_V_per_m2": -30.9, "asymmetry": 0.15, "Vzz_axis": "at 22° to its shortest bond (to S)", "isotope": "209Bi", "quadrupole_coupling_size_MHz": 315, "highest_NQR_line_MHz": 52.4}, "Mg1": {"Vzz_1e21_V_per_m2": -1.42, "asymmetry": 0.18, "isotope": "25Mg", "quadrupole_coupling_size_MHz": 6.83, "highest_NQR_line_MHz": 2.04}, "Mg2": {"Vzz_1e21_V_per_m2": -0.59, "asymmetry": 0.59, "isotope": "25Mg", "quadrupole_coupling_size_MHz": 2.82, "highest_NQR_line_MHz": 0.799}, "S1": {"Vzz_1e21_V_per_m2": -7.91, "asymmetry": 0.11, "isotope": "33S", "quadrupole_coupling_size_MHz": 13.3, "highest_NQR_line_MHz": 6.65}, "S2": {"Vzz_1e21_V_per_m2": -7.9, "asymmetry": 0.25, "isotope": "33S", "quadrupole_coupling_size_MHz": 13.3, "highest_NQR_line_MHz": 6.7}, "S3": {"Vzz_1e21_V_per_m2": 7.7, "asymmetry": 0.22, "isotope": "33S", "quadrupole_coupling_size_MHz": 12.9, "highest_NQR_line_MHz": 6.51}, "S4": {"Vzz_1e21_V_per_m2": 4.66, "asymmetry": 0.39, "isotope": "33S", "quadrupole_coupling_size_MHz": 7.82, "highest_NQR_line_MHz": 4.01}}}, "ground_state": {"method": "r²SCAN", "program": "dft", "energy_above_hull_meV_per_atom": 0, "magnetic_order": "none"}, "notes_on_the_results": {"notes": ["By Löwdin's projections, Bi1's p orbital along the axis of Vzz holds 0.75 electrons, and the two across it 0.71 each on average; Bi2's p orbital along the axis of Vzz holds 0.79 electrons, and the two across it 0.70 each on average. These counts move charge from anions to cations, so they compare only between sites with like neighbours, and to about 0.03 electron. In our tests an imbalance of under 0.2 electron followed the gradient poorly."]}, "run_times": {"this_property": ["r²SCAN single point with electric field gradients (14 atoms, 144 k-points, 800 eV cutoff): 15 s on 16 vCPUs (AMD EPYC).", "r²SCAN single point (14 atoms, 144 k-points): 9 s on 16 vCPUs (AMD EPYC).", "Together these used 6.4 vCPU-minutes."]}}